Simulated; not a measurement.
{"formula": "KLiTiO3", "space_group": "Cmcm", "property": "orbital make-up of the electronic states", "method": {"name": "r²SCAN, with Löwdin's projections of the states", "program": "our DFT code", "known_error": "In our tests on 61 crystals, our DFT code and VASP agreed within 0.05 eV on a centre and 1 point on a share nine times in ten, but another choice of orbitals often changes a share by 10 to 60% of itself, and typically moves a centre by 0.1 eV, or by 0.3 for an early metal's d and 0.7 for a metal's p."}, "notes": ["Our DFT code projects the states on free atoms' orbitals, made orthogonal by Löwdin's method, and our own script averages over energy, so counts and shares are approximate.", "A shell's centre is the mean energy of the middle 80% of its filled states, over all its element's atoms, and its marks are the means around their 10% and 90% points. Its count includes its share of the bonds, so a formally empty shell has one too.", "What a shell has below the lowest energy that is counted, as in the 2s bands of N, O and F, is left out, so its count can be short.", "Energies are from the valence-band top, and states are counted down to −12 eV, or −17 for K 3p. A shell may have gaps between its marks, so its centre is a mean and needn't be a level. Weight in a distant band can pull a mark far out, and the centre too.", "The shares of the highest filled and the lowest empty state are means over any states that are degenerate with them. Those within 0.3 eV can differ, since a flatter band nearby can outweigh that state.", "The rest of the states lies in shells that aren't named, such as most elements' outer s, or in no orbital, as between the atoms. Most metals' empty p shells aren't projected on, so their neighbours' counts and shares take in part of that weight.", "The remaining notes are on the crystal's structure and ground state.", "In a wide-gap oxide of Ti, V, Nb, Ta, Mo or W, the gap in r²SCAN is typically 0 to 15% below the measured edge of absorption, by our tests."], "structure": {"cell": {"a": 5.492, "b": 10.126, "c": 5.398}, "sites": [["K", "4c", 0, 0.2296, 0.25], ["Li", "4c", 0, 0.9298, 0.25], ["Ti", "4c", 0, 0.5576, 0.25], ["O", "4c", 0, 0.7308, 0.25], ["O", "8e", 0.2675, 0, 0]], "relaxed_in": "r²SCAN", "starting_structure": "a calculated one, made by putting other elements into a structure from the Materials Project or the Crystallography Open Database and relaxing it with the learned potential PET-OMat"}, "values": {"filled_shells": {"K 3p": {"electrons_per_atom": 6.0, "centre_eV": -11.64, "lower_mark_eV": -11.8, "upper_mark_eV": -11.5}, "Ti 3d": {"electrons_per_atom": 2.1, "centre_eV": -2.41, "lower_mark_eV": -3.3, "upper_mark_eV": -1.3}, "O 2p": {"electrons_per_atom": 5.0, "centre_eV": -1.64, "lower_mark_eV": -3.1, "upper_mark_eV": -0.4}}, "shares_within_0.3_eV_of_the_valence_band_top_percent": {"O 2p": 97, "Ti 3d": 1, "the rest": 2}, "shares_within_0.3_eV_of_the_conduction_band_bottom_percent": {"Ti 3d": 82, "O 2p": 14, "the rest": 4}, "shares_of_the_highest_filled_state_percent": {"O 2p": 98, "the rest": 1}, "shares_of_the_lowest_empty_state_percent": {"Ti 3d": 83, "O 2p": 11, "the rest": 6}}, "ground_state": {"method": "r²SCAN", "program": "our DFT code", "energy_above_hull_meV_per_atom": 2, "magnetic_order": "none"}, "notes_on_the_results": {"notes": ["The highest energy at which K 3p holds most of the states is −11.42 eV, and the next band begins 7.70 eV above that."]}, "run_times": {"this_property": ["Our DFT code, r²SCAN single point with density of states (12 atoms, 5×5×5 k-mesh, 1,584-point k-mesh for the density of states): 19 s on 16 vCPUs (Intel Xeon)."]}}